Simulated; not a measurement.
{"material": "amorphous Zr₀.₈Ta₀.₂O₂.₁ on 4H-SiC", "family": "amorphous insulators on GaN and silicon carbide", "design": {"channel": "4H-SiC", "host": "Zr", "guest": "Ta", "share": 0.2, "nitrogen": 0}, "what": "one periodic stack of amorphous Zr₀.₈Ta₀.₂O₂.₁ and 4H-SiC(0001), with two interfaces", "formula": "Ta6Zr24C120H24O75Si120", "method": "Quenched from the melt with the learned potential PET-MAD, and partly relaxed in r²SCAN with the channel's inner planes held. The barriers use this stack's line-up, HSE06 edges for the channel, and dielectric-dependent PBE0 edges for the vibrating glass. The channel is two mirrored halves, whose backs are capped with hydrogen and face each other across a gap.", "check_against_measurements": {"summary": "Barriers for holes were compared with 18 photoemission values from three groups, mostly of simple oxides on GaN. A change of insulator within one group's values was 0.63 eV off, against 1.03 eV for predicting no change, but among the metal oxides alone it was hardly better than predicting no change. Barriers for electrons failed the same check (1.6 eV off, no better than no change), and oxynitrides, the interface's own dipole and the other properties are unchecked.", "properties": {"barrier for holes": {"bar": "missed, with an error in a change of 0.63 eV, where 0.5 was allowed and predicting no change gives 1.03", "least_change_taken_as_resolved": "0.65 eV"}}, "failed": {"barrier for electrons": "an error in a change of 1.63 eV, against a bar of 0.50 and 1.60 for predicting no change"}}, "known_limit": "Against 12 measured cases on GaN and SiC, ten of this method's conduction edges were within about 0.8 eV, as often high as low. MgO's was about 3 eV too low, and that of an oxide of Al and Ti 1.5 eV too high. So a change in the barrier for electrons between insulators was no better than predicting none.", "caveats": ["By our own rule, a cell is partly crystallised if its cations' strongest Bragg peak is over half a perfect crystal's. Glassy ones have 0.15 to 0.4 of it, and some lie between.", "The hybrid's gaps of these glasses can miss those of real films by about 2 eV either way. Silica's is 9.9 eV against a measured 8.9 (Afanas'ev and Stesmans, 2000), and MgO's barriers on GaN are 2.3 eV for holes and 0.1 for electrons, against a measured 1.2 and 2.8 (Supardan and colleagues, 2019)."], "quench_ps": 13.8, "partly_crystallised": false, "strongest_bragg_peak_of_the_cations": 0.354, "barriers_ev": {"electrons": 0.241, "holes": 2.171}, "r2scan_gap_at_one_k_point_ev": 2.615, "largest_force_left_ev_angstrom": 0.137, "structure_from_learned_potential": {"lattice_angstrom": [[9.228, 5.328, 0.0], [-9.228, 5.328, 0.0], [0.0, 0.0, 43.788]], "sites_fractional": [["Si", 0.9972, 0.4984, 0.6256], ["Si", 0.1674, 0.8334, 0.624], ["Si", 0.0031, 0.9991, 0.624], ["Si", 0.1694, 0.3376, 0.627], ["Si", 0.3285, 0.665, 0.6264], ["Si", 0.3367, 0.1676, 0.6274], ["Si", 0.4983, 0.5024, 0.6279], ["Si", 0.669, 0.8351, 0.6273], ["Si", 0.5009, 0.001, 0.6266], ["Si", 0.6684, 0.3363, 0.6283], ["Si", 0.8336, 0.6648, 0.6261], ["Si", 0.8347, 0.1631, 0.6255], ["C", 0.1643, 0.6644, 0.6109], ["C", 0.3354, 0.0018, 0.6113], ["C", 0.1699, 0.1694, 0.6127], ["C", 0.3336, 0.5015, 0.6117], ["C", 0.5, 0.8326, 0.6131], ["C", 0.5018, 0.3361, 0.6131], ["C", 0.6668, 0.6674, 0.6129], ["C", 0.8344, 0.9981, 0.6109], ["C", 0.6686, 0.1686, 0.6128], ["C", 0.8322, 0.4989, 0.6115], ["C", 0.9992, 0.8315, 0.6109], ["C", 0.0006, 0.3327, 0.6118], ["Si", 0.1662, 0.6658, 0.5682], ["Si", 0.3341, 0.0008, 0.5684], ["Si", 0.1677, 0.1677, 0.5688], ["Si", 0.3334, 0.5002, 0.5687], ["Si", 0.5, 0.8331, 0.5691], ["Si", 0.5005, 0.334, 0.5693], ["Si", 0.6664, 0.6667, 0.5691], ["Si", 0.8331, 0.9994, 0.5681], ["Si", 0.6669, 0.1675, 0.569], ["Si", 0.8327, 0.4994, 0.5685], ["Si", 0.9994, 0.8326, 0.568], ["Si", 0.0002, 0.3333, 0.5686], ["C", 0.1667, 0.5, 0.5541], ["C", 0.3333, 0.8333, 0.5541], ["C", 0.1667, 1.0, 0.5541], ["C", 0.3333, 0.3333, 0.5541], ["C", 0.5, 0.6667, 0.5541], ["C", 0.5, 0.1667, 0.5541], ["C", 0.6667, 0.5, 0.5541], ["C", 0.8333, 0.8333, 0.5541], ["C", 0.6667, 1.0, 0.5541], ["C", 0.8333, 0.3333, 0.5541], ["C", 0.0, 0.6667, 0.5541], ["C", 0.0, 0.1667, 0.5541], ["Si", 0.1667, 0.5, 0.5108], ["Si", 0.3333, 0.8333, 0.5108], ["Si", 0.1667, 1.0, 0.5108], ["Si", 0.3333, 0.3333, 0.5108], ["Si", 0.5, 0.6667, 0.5108], ["Si", 0.5, 0.1667, 0.5108], ["Si", 0.6667, 0.5, 0.5108], ["Si", 0.8333, 0.8333, 0.5108], ["Si", 0.6667, 1.0, 0.5108], ["Si", 0.8333, 0.3333, 0.5108], ["Si", 0.0, 0.6667, 0.5108], ["Si", 0.0, 0.1667, 0.5108], ["C", 0.1667, 0.6667, 0.4964], ["C", 0.3333, 0.0, 0.4964], ["C", 0.1667, 0.1667, 0.4964], ["C", 0.3333, 0.5, 0.4964], ["C", 0.5, 0.8333, 0.4964], ["C", 0.5, 0.3333, 0.4964], ["C", 0.6667, 0.6667, 0.4964], ["C", 0.8333, 0.0, 0.4964], ["C", 0.6667, 0.1667, 0.4964], ["C", 0.8333, 0.5, 0.4964], ["C", 0.0, 0.8333, 0.4964], ["C", 0.0, 0.3333, 0.4964], ["Si", 0.1667, 0.6667, 0.4533], ["Si", 0.3333, 0.0, 0.4533], ["Si", 0.1667, 0.1667, 0.4533], ["Si", 0.3333, 0.5, 0.4533], ["Si", 0.5, 0.8333, 0.4533], ["Si", 0.5, 0.3333, 0.4533], ["Si", 0.6667, 0.6667, 0.4533], ["Si", 0.8333, 0.0, 0.4533], ["Si", 0.6667, 0.1667, 0.4533], ["Si", 0.8333, 0.5, 0.4533], ["Si", 0.0, 0.8333, 0.4533], ["Si", 0.0, 0.3333, 0.4533], ["C", 1.0, 0.5, 0.4391], ["C", 0.1667, 0.8333, 0.4391], ["C", 0.0, 0.0, 0.4391], ["C", 0.1667, 0.3333, 0.4391], ["C", 0.3333, 0.6667, 0.4391], ["C", 0.3333, 0.1667, 0.4391], ["C", 0.5, 0.5, 0.4391], ["C", 0.6667, 0.8333, 0.4391], ["C", 0.5, 1.0, 0.4391], ["C", 0.6667, 0.3333, 0.4391], ["C", 0.8333, 0.6667, 0.4391], ["C", 0.8333, 0.1667, 0.4391], ["Si", 1.0, 0.5, 0.3958], ["Si", 0.1667, 0.8333, 0.3958], ["Si", 0.0, 0.0, 0.3958], ["Si", 0.1667, 0.3333, 0.3958], ["Si", 0.3333, 0.6667, 0.3958], ["Si", 0.3333, 0.1667, 0.3958], ["Si", 0.5, 0.5, 0.3958], ["Si", 0.6667, 0.8333, 0.3958], ["Si", 0.5, 1.0, 0.3958], ["Si", 0.6667, 0.3333, 0.3958], ["Si", 0.8333, 0.6667, 0.3958], ["Si", 0.8333, 0.1667, 0.3958], ["C", 0.1667, 0.6667, 0.3814], ["C", 0.3333, 0.0, 0.3814], ["C", 0.1667, 0.1667, 0.3814], ["C", 0.3333, 0.5, 0.3814], ["C", 0.5, 0.8333, 0.3814], ["C", 0.5, 0.3333, 0.3814], ["C", 0.6667, 0.6667, 0.3814], ["C", 0.8333, 0.0, 0.3814], ["C", 0.6667, 0.1667, 0.3814], ["C", 0.8333, 0.5, 0.3814], ["C", 0.0, 0.8333, 0.3814], ["C", 0.0, 0.3333, 0.3814], ["H", 0.1667, 0.6667, 0.357], ["H", 0.3333, 0.0, 0.357], ["H", 0.1667, 0.1667, 0.357], ["H", 0.3333, 0.5, 0.357], ["H", 0.5, 0.8333, 0.357], ["H", 0.5, 0.3333, 0.357], ["H", 0.6667, 0.6667, 0.357], ["H", 0.8333, 0.0, 0.357], ["H", 0.6667, 0.1667, 0.357], ["H", 0.8333, 0.5, 0.357], ["H", 0.0, 0.8333, 0.357], ["H", 0.0, 0.3333, 0.357], ["Si", 0.0011, 0.5088, 0.9994], ["Si", 0.1672, 0.8386, 0.9999], ["Si", 0.9957, 0.0037, 0.0024], ["Si", 0.163, 0.3346, 0.0001], ["Si", 0.3316, 0.6702, 0.0002], ["Si", 0.3301, 0.1711, 0.9996], ["Si", 0.5007, 0.5028, 0.0001], ["Si", 0.6614, 0.8337, 0.0015], ["Si", 0.5049, 0.0051, 0.9983], ["Si", 0.6617, 0.3343, 0.9983], ["Si", 0.8327, 0.6768, 0.9989], ["Si", 0.833, 0.1761, 0.9991], ["C", 0.1665, 0.6717, 0.0146], ["C", 0.3359, 0.0056, 0.0127], ["C", 0.1644, 0.1695, 0.0149], ["C", 0.3317, 0.5015, 0.0136], ["C", 0.4974, 0.8364, 0.0145], ["C", 0.4977, 0.3353, 0.0141], ["C", 0.6654, 0.6693, 0.015], ["C", 0.8285, 0.0044, 0.0142], ["C", 0.6668, 0.1719, 0.014], ["C", 0.8307, 0.5051, 0.012], ["C", 0.0001, 0.838, 0.0147], ["C", 0.9998, 0.3397, 0.014], ["Si", 0.1667, 0.6674, 0.0575], ["Si", 0.3343, 0.0012, 0.0568], ["Si", 0.1667, 0.1674, 0.0578], ["Si", 0.333, 0.5001, 0.0572], ["Si", 0.4994, 0.834, 0.0575], ["Si", 0.4998, 0.3334, 0.0573], ["Si", 0.6665, 0.6668, 0.0577], ["Si", 0.8321, 0.001, 0.0576], ["Si", 0.6667, 0.1676, 0.0571], ["Si", 0.8326, 0.5008, 0.0565], ["Si", 1.0, 0.8337, 0.0576], ["Si", 0.9999, 0.3345, 0.0573], ["C", 0.1667, 0.5, 0.0718], ["C", 0.3333, 0.8333, 0.0718], ["C", 0.1667, 1.0, 0.0718], ["C", 0.3333, 0.3333, 0.0718], ["C", 0.5, 0.6667, 0.0718], ["C", 0.5, 0.1667, 0.0718], ["C", 0.6667, 0.5, 0.0718], ["C", 0.8333, 0.8333, 0.0718], ["C", 0.6667, 1.0, 0.0718], ["C", 0.8333, 0.3333, 0.0718], ["C", 0.0, 0.6667, 0.0718], ["C", 0.0, 0.1667, 0.0718], ["Si", 0.1667, 0.5, 0.115], ["Si", 0.3333, 0.8333, 0.115], ["Si", 0.1667, 1.0, 0.115], ["Si", 0.3333, 0.3333, 0.115], ["Si", 0.5, 0.6667, 0.115], ["Si", 0.5, 0.1667, 0.115], ["Si", 0.6667, 0.5, 0.115], ["Si", 0.8333, 0.8333, 0.115], ["Si", 0.6667, 1.0, 0.115], ["Si", 0.8333, 0.3333, 0.115], ["Si", 0.0, 0.6667, 0.115], ["Si", 0.0, 0.1667, 0.115], ["C", 0.1667, 0.6667, 0.1294], ["C", 0.3333, 0.0, 0.1294], ["C", 0.1667, 0.1667, 0.1294], ["C", 0.3333, 0.5, 0.1294], ["C", 0.5, 0.8333, 0.1294], ["C", 0.5, 0.3333, 0.1294], ["C", 0.6667, 0.6667, 0.1294], ["C", 0.8333, 0.0, 0.1294], ["C", 0.6667, 0.1667, 0.1294], ["C", 0.8333, 0.5, 0.1294], ["C", 0.0, 0.8333, 0.1294], ["C", 0.0, 0.3333, 0.1294], ["Si", 0.1667, 0.6667, 0.1725], ["Si", 0.3333, 0.0, 0.1725], ["Si", 0.1667, 0.1667, 0.1725], ["Si", 0.3333, 0.5, 0.1725], ["Si", 0.5, 0.8333, 0.1725], ["Si", 0.5, 0.3333, 0.1725], ["Si", 0.6667, 0.6667, 0.1725], ["Si", 0.8333, 0.0, 0.1725], ["Si", 0.6667, 0.1667, 0.1725], ["Si", 0.8333, 0.5, 0.1725], ["Si", 0.0, 0.8333, 0.1725], ["Si", 0.0, 0.3333, 0.1725], ["C", 1.0, 0.5, 0.1868], ["C", 0.1667, 0.8333, 0.1868], ["C", 0.0, 0.0, 0.1868], ["C", 0.1667, 0.3333, 0.1868], ["C", 0.3333, 0.6667, 0.1868], ["C", 0.3333, 0.1667, 0.1868], ["C", 0.5, 0.5, 0.1868], ["C", 0.6667, 0.8333, 0.1868], ["C", 0.5, 1.0, 0.1868], ["C", 0.6667, 0.3333, 0.1868], ["C", 0.8333, 0.6667, 0.1868], ["C", 0.8333, 0.1667, 0.1868], ["Si", 1.0, 0.5, 0.23], ["Si", 0.1667, 0.8333, 0.23], ["Si", 0.0, 0.0, 0.23], ["Si", 0.1667, 0.3333, 0.23], ["Si", 0.3333, 0.6667, 0.23], ["Si", 0.3333, 0.1667, 0.23], ["Si", 0.5, 0.5, 0.23], ["Si", 0.6667, 0.8333, 0.23], ["Si", 0.5, 1.0, 0.23], ["Si", 0.6667, 0.3333, 0.23], ["Si", 0.8333, 0.6667, 0.23], ["Si", 0.8333, 0.1667, 0.23], ["C", 0.1667, 0.6667, 0.2444], ["C", 0.3333, 0.0, 0.2444], ["C", 0.1667, 0.1667, 0.2444], ["C", 0.3333, 0.5, 0.2444], ["C", 0.5, 0.8333, 0.2444], ["C", 0.5, 0.3333, 0.2444], ["C", 0.6667, 0.6667, 0.2444], ["C", 0.8333, 0.0, 0.2444], ["C", 0.6667, 0.1667, 0.2444], ["C", 0.8333, 0.5, 0.2444], ["C", 0.0, 0.8333, 0.2444], ["C", 0.0, 0.3333, 0.2444], ["H", 0.1667, 0.6667, 0.2688], ["H", 0.3333, 0.0, 0.2688], ["H", 0.1667, 0.1667, 0.2688], ["H", 0.3333, 0.5, 0.2688], ["H", 0.5, 0.8333, 0.2688], ["H", 0.5, 0.3333, 0.2688], ["H", 0.6667, 0.6667, 0.2688], ["H", 0.8333, 0.0, 0.2688], ["H", 0.6667, 0.1667, 0.2688], ["H", 0.8333, 0.5, 0.2688], ["H", 0.0, 0.8333, 0.2688], ["H", 0.0, 0.3333, 0.2688], ["O", 0.8878, 0.3813, 0.8451], ["Zr", 0.172, 0.392, 0.7624], ["O", 0.551, 0.2616, 0.7323], ["O", 0.6438, 0.4552, 0.9001], ["Zr", 0.459, 0.1195, 0.6944], ["O", 0.9685, 0.1427, 0.7123], ["Zr", 0.993, 0.3234, 0.6914], ["Zr", 0.5031, 0.3424, 0.9301], ["O", 0.9906, 0.9452, 0.7882], ["O", 0.681, 0.0786, 0.8721], ["O", 0.1506, 0.4675, 0.7197], ["Zr", 0.5166, 0.4329, 0.7491], ["O", 0.5082, 0.5048, 0.9625], ["O", 0.7718, 0.9961, 0.9176], ["O", 0.8398, 0.2, 0.9615], ["O", 0.8325, 0.6488, 0.6635], ["Zr", 0.1381, 0.1461, 0.9332], ["Ta", 0.8192, 0.8513, 0.9348], ["Ta", 0.3959, 0.9197, 0.8058], ["Zr", 0.3374, 0.6138, 0.8207], ["O", 0.8588, 0.849, 0.7198], ["O", 0.512, 0.1559, 0.9078], ["O", 0.8362, 0.7132, 0.9621], ["O", 0.6498, 0.5685, 0.7854], ["Zr", 0.2773, 0.375, 0.8728], ["O", 0.9547, 0.674, 0.7784], ["Zr", 0.7038, 0.2022, 0.8293], ["Zr", 0.9632, 0.5375, 0.8076], ["O", 0.4612, 0.5381, 0.8466], ["O", 0.5438, 0.636, 0.7301], ["Ta", 0.6486, 0.8882, 0.8724], ["O", 0.946, 0.6645, 0.9021], ["O", 0.7379, 0.8856, 0.7708], ["Zr", 0.2146, 0.1019, 0.8046], ["Ta", 0.897, 0.0655, 0.7863], ["O", 0.1482, 0.9835, 0.8453], ["O", 0.848, 0.1502, 0.6628], ["O", 0.2227, 0.8841, 0.8943], ["O", 0.783, 0.3594, 0.7902], ["O", 0.1569, 0.5594, 0.9106], ["O", 0.8363, 0.3516, 0.7148], ["O", 0.316, 0.1827, 0.9618], ["O", 0.9096, 0.2213, 0.7625], ["O", 0.3907, 0.4703, 0.9109], ["Zr", 0.1306, 0.721, 0.9249], ["O", 0.0095, 0.6513, 0.7121], ["O", 0.0006, 0.9432, 0.9109], ["O", 0.171, 0.3551, 0.6646], ["O", 0.5993, 0.079, 0.7896], ["O", 0.6906, 0.8531, 0.665], ["Zr", 0.7099, 0.2204, 0.7516], ["O", 0.9836, 0.009, 0.9649], ["O", 0.3234, 0.3731, 0.7297], ["O", 0.8336, 0.1004, 0.8219], ["O", 0.1677, 0.8303, 0.6605], ["O", 0.6753, 0.3475, 0.6663], ["O", 0.9823, 0.4862, 0.6635], ["O", 0.813, 0.8653, 0.8601], ["Zr", 0.829, 0.7386, 0.7617], ["O", 0.0036, 0.9895, 0.6619], ["Zr", 0.5232, 0.4251, 0.8205], ["O", 0.2827, 0.9763, 0.785], ["O", 0.639, 0.3199, 0.9611], ["O", 0.0887, 0.2604, 0.9037], ["O", 0.5035, 0.0091, 0.6638], ["O", 0.3264, 0.2506, 0.8426], ["Zr", 0.3656, 0.5408, 0.6975], ["O", 0.3019, 0.204, 0.902], ["O", 0.4209, 0.2807, 0.7863], ["O", 0.9084, 0.6406, 0.8439], ["O", 0.6752, 0.7206, 0.9093], ["O", 0.6367, 0.355, 0.8445], ["Zr", 0.8125, 0.4702, 0.8779], ["O", 0.4631, 0.0639, 0.839], ["O", 0.732, 0.5475, 0.7281], ["O", 0.832, 0.3285, 0.9096], ["O", 0.3373, 0.6708, 0.9629], ["O", 0.1924, 0.4666, 0.849], ["O", 0.6288, 0.0303, 0.7279], ["O", 0.5321, 0.0108, 0.9615], ["Zr", 0.2144, 0.7559, 0.6969], ["O", 0.4849, 0.5134, 0.6649], ["O", 0.3085, 0.9507, 0.7153], ["O", 0.0148, 0.5227, 0.9619], ["Ta", 0.8305, 0.5208, 0.6949], ["O", 0.3091, 0.6577, 0.6637], ["O", 0.1642, 0.8367, 0.9629], ["Zr", 0.3501, 0.0735, 0.8757], ["Zr", 0.0189, 0.3753, 0.9309], ["O", 0.6541, 0.8183, 0.9638], ["O", 0.1166, 0.2129, 0.7893], ["Zr", 0.9763, 0.8292, 0.8677], ["O", 0.362, 0.4957, 0.7863], ["O", 0.1448, 0.3168, 0.9621], ["O", 0.3743, 0.7272, 0.7171], ["O", 0.1275, 0.5154, 0.7901], ["O", 0.3494, 0.168, 0.6647], ["O", 0.4916, 0.811, 0.9018], ["O", 0.5255, 0.8219, 0.8382], ["Ta", 0.8648, 0.9716, 0.6895], ["Zr", 0.4729, 0.6602, 0.9321], ["O", 0.2505, 0.7559, 0.8262], ["Zr", 0.6704, 0.1189, 0.9265], ["Zr", 0.5469, 0.8256, 0.7442], ["O", 0.4224, 0.7844, 0.7809]]}, "structure_after_r2scan": {"lattice_angstrom": [[9.228, 5.328, 0.0], [-9.228, 5.328, 0.0], [0.0, 0.0, 43.788]], "sites_fractional": [["Si", 0.9972, 0.4968, 0.6251], ["Si", 0.1679, 0.8325, 0.6247], ["Si", 0.9974, 0.9954, 0.6258], ["Si", 0.1709, 0.3364, 0.626], ["Si", 0.3292, 0.6637, 0.6262], ["Si", 0.3344, 0.1662, 0.6265], ["Si", 0.4992, 0.5012, 0.627], ["Si", 0.6675, 0.8346, 0.6272], ["Si", 0.5001, 0.9997, 0.626], ["Si", 0.6678, 0.3342, 0.628], ["Si", 0.834, 0.663, 0.6264], ["Si", 0.834, 0.1626, 0.6257], ["C", 0.1644, 0.6636, 0.6112], ["C", 0.3344, 0.0005, 0.6112], ["C", 0.1662, 0.1655, 0.613], ["C", 0.3346, 0.5009, 0.6112], ["C", 0.4989, 0.8315, 0.6128], ["C", 0.5013, 0.3345, 0.6128], ["C", 0.668, 0.6672, 0.6131], ["C", 0.8327, 0.9977, 0.611], ["C", 0.6682, 0.1673, 0.6127], ["C", 0.8319, 0.4975, 0.6115], ["C", 0.9994, 0.8309, 0.6118], ["C", 0.0007, 0.3315, 0.6118], ["Si", 0.1662, 0.6657, 0.5683], ["Si", 0.3337, 0.0004, 0.5684], ["Si", 0.1665, 0.1664, 0.5689], ["Si", 0.3336, 0.5003, 0.5684], ["Si", 0.4998, 0.8328, 0.569], ["Si", 0.5006, 0.3337, 0.5691], ["Si", 0.6669, 0.6669, 0.5691], ["Si", 0.8329, 0.9993, 0.5683], ["Si", 0.667, 0.1672, 0.5689], ["Si", 0.8326, 0.4992, 0.5685], ["Si", 0.9995, 0.8326, 0.5685], ["Si", 0.0001, 0.3329, 0.5685], ["C", 0.1667, 0.5, 0.5541], ["C", 0.3333, 0.8333, 0.5541], ["C", 0.1667, 1.0, 0.5541], ["C", 0.3333, 0.3333, 0.5541], ["C", 0.5, 0.6667, 0.5541], ["C", 0.5, 0.1667, 0.5541], ["C", 0.6667, 0.5, 0.5541], ["C", 0.8333, 0.8333, 0.5541], ["C", 0.6667, 1.0, 0.5541], ["C", 0.8333, 0.3333, 0.5541], ["C", 0.0, 0.6667, 0.5541], ["C", 0.0, 0.1667, 0.5541], ["Si", 0.1667, 0.5, 0.5108], ["Si", 0.3333, 0.8333, 0.5108], ["Si", 0.1667, 1.0, 0.5108], ["Si", 0.3333, 0.3333, 0.5108], ["Si", 0.5, 0.6667, 0.5108], ["Si", 0.5, 0.1667, 0.5108], ["Si", 0.6667, 0.5, 0.5108], ["Si", 0.8333, 0.8333, 0.5108], ["Si", 0.6667, 1.0, 0.5108], ["Si", 0.8333, 0.3333, 0.5108], ["Si", 0.0, 0.6667, 0.5108], ["Si", 0.0, 0.1667, 0.5108], ["C", 0.1667, 0.6667, 0.4964], ["C", 0.3333, 0.0, 0.4964], ["C", 0.1667, 0.1667, 0.4964], ["C", 0.3333, 0.5, 0.4964], ["C", 0.5, 0.8333, 0.4964], ["C", 0.5, 0.3333, 0.4964], ["C", 0.6667, 0.6667, 0.4964], ["C", 0.8333, 0.0, 0.4964], ["C", 0.6667, 0.1667, 0.4964], ["C", 0.8333, 0.5, 0.4964], ["C", 0.0, 0.8333, 0.4964], ["C", 0.0, 0.3333, 0.4964], ["Si", 0.1667, 0.6667, 0.4533], ["Si", 0.3333, 0.0, 0.4533], ["Si", 0.1667, 0.1667, 0.4533], ["Si", 0.3333, 0.5, 0.4533], ["Si", 0.5, 0.8333, 0.4533], ["Si", 0.5, 0.3333, 0.4533], ["Si", 0.6667, 0.6667, 0.4533], ["Si", 0.8333, 0.0, 0.4533], ["Si", 0.6667, 0.1667, 0.4533], ["Si", 0.8333, 0.5, 0.4533], ["Si", 0.0, 0.8333, 0.4533], ["Si", 0.0, 0.3333, 0.4533], ["C", 1.0, 0.5, 0.4391], ["C", 0.1667, 0.8333, 0.4391], ["C", 0.0, 0.0, 0.4391], ["C", 0.1667, 0.3333, 0.4391], ["C", 0.3333, 0.6667, 0.4391], ["C", 0.3333, 0.1667, 0.4391], ["C", 0.5, 0.5, 0.4391], ["C", 0.6667, 0.8333, 0.4391], ["C", 0.5, 1.0, 0.4391], ["C", 0.6667, 0.3333, 0.4391], ["C", 0.8333, 0.6667, 0.4391], ["C", 0.8333, 0.1667, 0.4391], ["Si", 1.0, 0.5, 0.3958], ["Si", 0.1667, 0.8333, 0.3958], ["Si", 0.0, 0.0, 0.3958], ["Si", 0.1667, 0.3333, 0.3958], ["Si", 0.3333, 0.6667, 0.3958], ["Si", 0.3333, 0.1667, 0.3958], ["Si", 0.5, 0.5, 0.3958], ["Si", 0.6667, 0.8333, 0.3958], ["Si", 0.5, 1.0, 0.3958], ["Si", 0.6667, 0.3333, 0.3958], ["Si", 0.8333, 0.6667, 0.3958], ["Si", 0.8333, 0.1667, 0.3958], ["C", 0.1667, 0.6667, 0.3814], ["C", 0.3333, 0.0, 0.3814], ["C", 0.1667, 0.1667, 0.3814], ["C", 0.3333, 0.5, 0.3814], ["C", 0.5, 0.8333, 0.3814], ["C", 0.5, 0.3333, 0.3814], ["C", 0.6667, 0.6667, 0.3814], ["C", 0.8333, 0.0, 0.3814], ["C", 0.6667, 0.1667, 0.3814], ["C", 0.8333, 0.5, 0.3814], ["C", 0.0, 0.8333, 0.3814], ["C", 0.0, 0.3333, 0.3814], ["H", 0.1667, 0.6667, 0.357], ["H", 0.3333, 0.0, 0.357], ["H", 0.1667, 0.1667, 0.357], ["H", 0.3333, 0.5, 0.357], ["H", 0.5, 0.8333, 0.357], ["H", 0.5, 0.3333, 0.357], ["H", 0.6667, 0.6667, 0.357], ["H", 0.8333, 0.0, 0.357], ["H", 0.6667, 0.1667, 0.357], ["H", 0.8333, 0.5, 0.357], ["H", 0.0, 0.8333, 0.357], ["H", 0.0, 0.3333, 0.357], ["Si", 0.0021, 0.5042, 0.999], ["Si", 0.1673, 0.8349, 0.9996], ["Si", 0.9957, 0.9995, 0.0022], ["Si", 0.1637, 0.3299, 0.9999], ["Si", 0.3323, 0.6676, 0.9999], ["Si", 0.3315, 0.1675, 0.9996], ["Si", 0.5013, 0.4993, 0.9998], ["Si", 0.6621, 0.8295, 0.0009], ["Si", 0.5059, 0.0018, 0.9981], ["Si", 0.6627, 0.3317, 0.9984], ["Si", 0.8331, 0.6716, 0.9994], ["Si", 0.8331, 0.1714, 0.9991], ["C", 0.1669, 0.6684, 0.0142], ["C", 0.3363, 0.002, 0.0125], ["C", 0.1648, 0.1655, 0.0147], ["C", 0.3323, 0.4988, 0.0131], ["C", 0.4985, 0.8333, 0.0142], ["C", 0.4983, 0.3327, 0.0141], ["C", 0.6657, 0.6658, 0.0149], ["C", 0.8288, 0.0008, 0.014], ["C", 0.6674, 0.1691, 0.0139], ["C", 0.8322, 0.5015, 0.012], ["C", 0.0005, 0.8347, 0.0146], ["C", 0.0004, 0.3359, 0.0137], ["Si", 0.1667, 0.6668, 0.0573], ["Si", 0.3344, 0.0005, 0.0567], ["Si", 0.1666, 0.1665, 0.0577], ["Si", 0.333, 0.4996, 0.057], ["Si", 0.4996, 0.8335, 0.0573], ["Si", 0.4997, 0.333, 0.0573], ["Si", 0.6664, 0.6661, 0.0576], ["Si", 0.8319, 0.0002, 0.0574], ["Si", 0.6667, 0.1671, 0.057], ["Si", 0.833, 0.5001, 0.0565], ["Si", 0.0001, 0.8332, 0.0576], ["Si", 0.9999, 0.3339, 0.0572], ["C", 0.1667, 0.5, 0.0718], ["C", 0.3333, 0.8333, 0.0718], ["C", 0.1667, 1.0, 0.0718], ["C", 0.3333, 0.3333, 0.0718], ["C", 0.5, 0.6667, 0.0718], ["C", 0.5, 0.1667, 0.0718], ["C", 0.6667, 0.5, 0.0718], ["C", 0.8333, 0.8333, 0.0718], ["C", 0.6667, 1.0, 0.0718], ["C", 0.8333, 0.3333, 0.0718], ["C", 0.0, 0.6667, 0.0718], ["C", 0.0, 0.1667, 0.0718], ["Si", 0.1667, 0.5, 0.115], ["Si", 0.3333, 0.8333, 0.115], ["Si", 0.1667, 1.0, 0.115], ["Si", 0.3333, 0.3333, 0.115], ["Si", 0.5, 0.6667, 0.115], ["Si", 0.5, 0.1667, 0.115], ["Si", 0.6667, 0.5, 0.115], ["Si", 0.8333, 0.8333, 0.115], ["Si", 0.6667, 1.0, 0.115], ["Si", 0.8333, 0.3333, 0.115], ["Si", 0.0, 0.6667, 0.115], ["Si", 0.0, 0.1667, 0.115], ["C", 0.1667, 0.6667, 0.1294], ["C", 0.3333, 0.0, 0.1294], ["C", 0.1667, 0.1667, 0.1294], ["C", 0.3333, 0.5, 0.1294], ["C", 0.5, 0.8333, 0.1294], ["C", 0.5, 0.3333, 0.1294], ["C", 0.6667, 0.6667, 0.1294], ["C", 0.8333, 0.0, 0.1294], ["C", 0.6667, 0.1667, 0.1294], ["C", 0.8333, 0.5, 0.1294], ["C", 0.0, 0.8333, 0.1294], ["C", 0.0, 0.3333, 0.1294], ["Si", 0.1667, 0.6667, 0.1725], ["Si", 0.3333, 0.0, 0.1725], ["Si", 0.1667, 0.1667, 0.1725], ["Si", 0.3333, 0.5, 0.1725], ["Si", 0.5, 0.8333, 0.1725], ["Si", 0.5, 0.3333, 0.1725], ["Si", 0.6667, 0.6667, 0.1725], ["Si", 0.8333, 0.0, 0.1725], ["Si", 0.6667, 0.1667, 0.1725], ["Si", 0.8333, 0.5, 0.1725], ["Si", 0.0, 0.8333, 0.1725], ["Si", 0.0, 0.3333, 0.1725], ["C", 1.0, 0.5, 0.1868], ["C", 0.1667, 0.8333, 0.1868], ["C", 0.0, 0.0, 0.1868], ["C", 0.1667, 0.3333, 0.1868], ["C", 0.3333, 0.6667, 0.1868], ["C", 0.3333, 0.1667, 0.1868], ["C", 0.5, 0.5, 0.1868], ["C", 0.6667, 0.8333, 0.1868], ["C", 0.5, 1.0, 0.1868], ["C", 0.6667, 0.3333, 0.1868], ["C", 0.8333, 0.6667, 0.1868], ["C", 0.8333, 0.1667, 0.1868], ["Si", 1.0, 0.5, 0.23], ["Si", 0.1667, 0.8333, 0.23], ["Si", 0.0, 0.0, 0.23], ["Si", 0.1667, 0.3333, 0.23], ["Si", 0.3333, 0.6667, 0.23], ["Si", 0.3333, 0.1667, 0.23], ["Si", 0.5, 0.5, 0.23], ["Si", 0.6667, 0.8333, 0.23], ["Si", 0.5, 1.0, 0.23], ["Si", 0.6667, 0.3333, 0.23], ["Si", 0.8333, 0.6667, 0.23], ["Si", 0.8333, 0.1667, 0.23], ["C", 0.1667, 0.6667, 0.2444], ["C", 0.3333, 0.0, 0.2444], ["C", 0.1667, 0.1667, 0.2444], ["C", 0.3333, 0.5, 0.2444], ["C", 0.5, 0.8333, 0.2444], ["C", 0.5, 0.3333, 0.2444], ["C", 0.6667, 0.6667, 0.2444], ["C", 0.8333, 0.0, 0.2444], ["C", 0.6667, 0.1667, 0.2444], ["C", 0.8333, 0.5, 0.2444], ["C", 0.0, 0.8333, 0.2444], ["C", 0.0, 0.3333, 0.2444], ["H", 0.1667, 0.6667, 0.2688], ["H", 0.3333, 0.0, 0.2688], ["H", 0.1667, 0.1667, 0.2688], ["H", 0.3333, 0.5, 0.2688], ["H", 0.5, 0.8333, 0.2688], ["H", 0.5, 0.3333, 0.2688], ["H", 0.6667, 0.6667, 0.2688], ["H", 0.8333, 0.0, 0.2688], ["H", 0.6667, 0.1667, 0.2688], ["H", 0.8333, 0.5, 0.2688], ["H", 0.0, 0.8333, 0.2688], ["H", 0.0, 0.3333, 0.2688], ["O", 0.8995, 0.3614, 0.8452], ["Zr", 0.1801, 0.3559, 0.76], ["O", 0.5724, 0.2473, 0.7324], ["O", 0.6494, 0.4379, 0.8984], ["Zr", 0.4694, 0.1342, 0.6915], ["O", 0.9937, 0.1489, 0.7104], ["Zr", 0.0073, 0.323, 0.6905], ["Zr", 0.5099, 0.3356, 0.9296], ["O", 0.0078, 0.9176, 0.7855], ["O", 0.6927, 0.0564, 0.8705], ["O", 0.1681, 0.459, 0.7201], ["Zr", 0.5238, 0.4098, 0.7489], ["O", 0.5079, 0.4986, 0.962], ["O", 0.7827, 0.9853, 0.9172], ["O", 0.8403, 0.1903, 0.9613], ["O", 0.8361, 0.6418, 0.664], ["Zr", 0.1432, 0.13, 0.933], ["Ta", 0.8228, 0.8374, 0.9347], ["Ta", 0.4106, 0.889, 0.8054], ["Zr", 0.3497, 0.5825, 0.8178], ["O", 0.8259, 0.8415, 0.7219], ["O", 0.5221, 0.1415, 0.9065], ["O", 0.8355, 0.7006, 0.9623], ["O", 0.6612, 0.5415, 0.7854], ["Zr", 0.286, 0.353, 0.872], ["O", 0.9609, 0.6404, 0.7797], ["Zr", 0.7198, 0.1787, 0.8284], ["Zr", 0.9897, 0.5161, 0.8087], ["O", 0.469, 0.5101, 0.8452], ["O", 0.5429, 0.607, 0.7304], ["Ta", 0.6591, 0.866, 0.8725], ["O", 0.9555, 0.6442, 0.9029], ["O", 0.7469, 0.851, 0.7767], ["Zr", 0.2307, 0.0713, 0.8031], ["Ta", 0.9117, 0.0384, 0.787], ["O", 0.1584, 0.959, 0.8437], ["O", 0.8468, 0.1543, 0.6634], ["O", 0.2251, 0.8682, 0.8936], ["O", 0.8084, 0.3319, 0.7894], ["O", 0.1696, 0.5461, 0.9114], ["O", 0.8522, 0.3478, 0.7155], ["O", 0.3214, 0.1771, 0.9617], ["O", 0.9262, 0.1912, 0.7623], ["O", 0.3995, 0.4592, 0.9094], ["Zr", 0.1413, 0.7085, 0.9261], ["O", 0.0276, 0.6538, 0.711], ["O", 0.0056, 0.9249, 0.9115], ["O", 0.1798, 0.3565, 0.6636], ["O", 0.614, 0.0544, 0.7877], ["O", 0.6818, 0.8524, 0.6647], ["Zr", 0.7304, 0.201, 0.7508], ["O", 0.9831, 0.9999, 0.9645], ["O", 0.3337, 0.3467, 0.7278], ["O", 0.8537, 0.0832, 0.8222], ["O", 0.1748, 0.8292, 0.6613], ["O", 0.6732, 0.3393, 0.6665], ["O", 0.9815, 0.4797, 0.6631], ["O", 0.8248, 0.8433, 0.8605], ["Zr", 0.8403, 0.7132, 0.7631], ["O", 0.9781, 0.9779, 0.6632], ["Zr", 0.5335, 0.3958, 0.8201], ["O", 0.2989, 0.9447, 0.7838], ["O", 0.6423, 0.3199, 0.9612], ["O", 0.0983, 0.2475, 0.9039], ["O", 0.5011, 0.0073, 0.6634], ["O", 0.3397, 0.2238, 0.8428], ["Zr", 0.3728, 0.5331, 0.6969], ["O", 0.3085, 0.1867, 0.9018], ["O", 0.4341, 0.2512, 0.7859], ["O", 0.9262, 0.6213, 0.8446], ["O", 0.6763, 0.7097, 0.9087], ["O", 0.6494, 0.3283, 0.8436], ["Zr", 0.8217, 0.4509, 0.8776], ["O", 0.4715, 0.0352, 0.8379], ["O", 0.7452, 0.5399, 0.7283], ["O", 0.838, 0.3093, 0.9089], ["O", 0.3367, 0.6685, 0.9622], ["O", 0.2021, 0.442, 0.8471], ["O", 0.6902, 0.0122, 0.7247], ["O", 0.5344, 0.0055, 0.9613], ["Zr", 0.2416, 0.7688, 0.6969], ["O", 0.489, 0.5096, 0.6642], ["O", 0.3329, 0.9619, 0.7149], ["O", 0.0183, 0.5132, 0.9613], ["Ta", 0.8485, 0.5201, 0.6947], ["O", 0.3134, 0.6546, 0.6639], ["O", 0.1638, 0.8312, 0.9624], ["Zr", 0.3621, 0.0582, 0.8747], ["Zr", 0.0257, 0.3621, 0.9309], ["O", 0.6554, 0.8106, 0.9631], ["O", 0.1316, 0.1824, 0.789], ["Zr", 0.992, 0.8092, 0.8684], ["O", 0.3744, 0.4604, 0.7843], ["O", 0.1475, 0.3067, 0.962], ["O", 0.4036, 0.7326, 0.7159], ["O", 0.1431, 0.4827, 0.7884], ["O", 0.3452, 0.1682, 0.6639], ["O", 0.5004, 0.8036, 0.9022], ["O", 0.5325, 0.7948, 0.8387], ["Ta", 0.8443, 0.9748, 0.6923], ["Zr", 0.4699, 0.6473, 0.9319], ["O", 0.2553, 0.7202, 0.8229], ["Zr", 0.6748, 0.1004, 0.9262], ["Zr", 0.5782, 0.8048, 0.7432], ["O", 0.446, 0.76, 0.7801]]}, "definitions": "The barrier for holes is the channel's valence edge less the insulator's, and that for electrons is the insulator's conduction edge less the channel's. By our own rule, the glass's valence edge passes over one filled level for every 20 anions, which in oxides usually puts it 0.2 to 0.7 eV under the highest, and with nitrogen can put it further. Its conduction edge passes over up to as many empty levels that are spread over fewer than ten atoms.", "run_times": ["r²SCAN and HSE06 on the channel's crystal (8 atoms): 8 s on 16 vCPUs (Intel Xeon).", "melt, quench and vibrations of the glass with PET-MAD, 6 runs (93 atoms): 1,764 to 1,951 s each on 4 vCPUs (AMD EPYC).", "r²SCAN relaxation of the glass in the DFT code, 6 runs (93 atoms): 109 to 373 s each on 16 vCPUs (AMD EPYC, Intel Xeon).", "levels of the glass in the DFT code, once with HSE06 and twice with dielectric-dependent PBE0, 6 runs (93 atoms): 173 to 375 s each on 16 vCPUs (AMD EPYC).", "melt and quench of the insulator on the channel with PET-MAD, 10 runs (273 atoms): 661 to 1,506 s each on 16 vCPUs (AMD EPYC, Intel Xeon).", "r²SCAN relaxation of the stack in the DFT code, 10 runs (369 atoms): 159 to 1,036 s each on 16 vCPUs (AMD EPYC, Intel Xeon)."]}